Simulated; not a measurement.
{"material": "P4₂/nmc Nb₄O₅(100) on Pm-3m HfIr₃(110)", "family": "joints between two conductors", "design": {"substrate": "HfIr3", "film": "Nb4O5", "fit": 1}, "method": "One abrupt interface between two stoichiometric slabs in vacuum, at 0 K, with the film strained to the substrate. Indices are on the axes of each space group's standard setting. Each crystal was relaxed beforehand in r²SCAN+rVV10 in VASP. The learned potential PET-MAD ranked its faces and endings, and with D3 chose the arrangement, and but for magnetic metals and some other magnets set the film's thinning and inner displacements and each slab's far face, which DFT holds as they are. r²SCAN+rVV10 in our DFT code (PAW, 480 eV, dipole correction) relaxed up to 6 Å on each side of the interface, and the same atoms of each slab alone, for up to three pairs of endings. The values are those of the pair with the highest work of separation less the cost of its two cuts, which is the potential's less what the bare slabs gain in DFT.", "check_against_measurements": {"summary": "The works were compared with published values for 30 pairs. The 6 pairs of solid elements, whose values rest on estimated surface energies, were 0.27 J/m² off (root mean square), but the 24 of a metal on a carbide, nitride or boride, mostly measured as liquid drops and then raised by 28% (the median by which the solid metals' calculated surface energies exceed their liquids' measured surface tensions), were 1.3 J/m² too high on average, and their differences hardly beat predicting none (1.15 against 1.26 J/m²). The work functions of 41 faces, nearly all of elements, were 0.31 eV off, and 0.11 eV too low on average. Works between other compounds, and the distance, are unchecked. About a fifth of the library was added after this comparison: most of its magnets, ordered alloys and semimetals, every crystal of over 24 atoms, and those with Pr, Nd or a noble gas.", "properties": {"work of separation": {"bar": "missed, with an error in a change of 1.18 J/m², against a bar of 0.45 and 1.44 for predicting no change", "least_change_taken_as_resolved": "1.45 J/m²"}, "contact potential": {"bar": "missed, with an error in a change of 0.41 eV, against a bar of 0.30 and 0.82 for predicting no change", "least_change_taken_as_resolved": "0.45 eV"}}}, "warnings": ["Nothing tests how far the two crystals would react in time, or whether this interface could be grown. Other faces, endings or oxygen contents can give very different values."], "substrate": {"formula": "HfIr3", "space_group": "Pm-3m", "lattice_lengths_A": [3.926, 3.926, 3.926], "face": "(110)", "cells_in_the_ending": 1, "outer_planes_before_relaxing": "Ir₂, HfIr at 1.4 Å, Ir₂ at 2.8 Å", "on_the_relaxed_bare_face": "each element's outermost atom lies at a depth of 0.0 Å for Ir and 1.2 Å for Hf", "bare_work_function_eV": 4.74}, "film": {"formula": "Nb4O5", "space_group": "P4_2/nmc", "lattice_lengths_A": [6.645, 6.645, 4.8], "face": "(100)", "cells_in_the_ending": 1, "outer_planes_before_relaxing": "Nb₂O, NbO₂ at 1.4 Å, NbO₂ at 1.9 Å", "on_the_relaxed_bare_face": "each element's outermost atom lies at a depth of 0.0 Å for O and 0.5 Å for Nb", "note": "The lattice lengths are the unstrained crystal's, and the bare levels the strained film's.", "bare_work_function_eV": 3.87}, "fit": "2 cells of Nb₄O₅(100) on 3 of HfIr₃(110), with [010] along [1-11], in 65.4 Å² and 132 atoms; the film is strained by +2.3% and +0.2% in the plane and −0.9% along its normal", "values": {"work_of_separation_J_per_m2": 4.81, "shortest_distance_across_A": 2.12, "contact_potential_eV": -0.87}, "standard_errors": {}, "definitions": {"work_of_separation_J_per_m2": "The energy to part the interface into two relaxed slabs, with the film still strained.", "shortest_distance_across_A": "The shortest distance between an atom of the substrate and one of the film.", "contact_potential_eV": "The film's work function less the substrate's, on the bare faces that join."}, "search": ["the learned potential PET-MAD, with D3's dispersion, relaxed 48 placings of 6 pairs of endings, and has a work of separation of 4.90 J/m² for this one", "HfIr₃ ends, before relaxing and in one cell of its face, in Ir₂, HfIr at 1.4 Å, Ir₂ at 2.8 Å", "Nb₄O₅ ends, before relaxing and in one cell of its face, in Nb₂O, NbO₂ at 1.4 Å, NbO₂ at 1.9 Å"], "other_endings": ["in the same DFT with HfIr₃ ending in HfIr, Ir₂ at 1.4 Å, HfIr at 2.8 Å, which ranks 1.41 J/m² behind: contact potential −0.24 eV and work of separation 3.40 J/m², with a bare work function of 4.11 eV for HfIr₃ and O–Hf nearest across (its joined cell's furthest atom, of Nb, moved 0.50 Å)", "in the same DFT with Nb₄O₅ ending in NbO₂, Nb₂O at 1.4 Å, NbO₂ at 2.8 Å, which ranks 1.51 J/m² behind: contact potential −0.61 eV and work of separation 3.38 J/m², with a bare work function of 4.13 eV for Nb₄O₅ and O–Ir nearest across (its joined cell's furthest atom, of O, moved 0.82 Å)"], "bonding": "shortest distance across 2.12 Å (O–Ir, the film's atom first); contacts within 1.17 times their covalent radii and 0.7 Å of both atoms' shortest: O–Ir 3.1 per nm² at 2.12 Å, Nb–Ir 21.4 per nm² at 2.42–3.13 Å", "structure": {"cell_A": [[3.926, 5.552, 0.0], [-7.852, 5.552, 0.0], [0.0, 0.0, 40.32]], "symbols": "Hf Ir Ir Ir Hf Ir Ir Ir Hf Ir Ir Ir Hf Ir Ir Ir Hf Ir Ir Ir Hf Ir Ir Ir Hf Ir Ir Ir Hf Ir Ir Ir Hf Ir Ir Ir Hf Ir Ir Ir Hf Ir Ir Ir Hf Ir Ir Ir Hf Ir Ir Ir Hf Ir Ir Ir Hf Ir Ir Ir Nb O O O O Nb Nb Nb O Nb O O O O Nb Nb Nb O Nb O O O O Nb Nb Nb O Nb O O O O Nb Nb Nb O Nb O O O O Nb Nb Nb O Nb O O O O Nb Nb Nb O Nb O O O O Nb Nb Nb O Nb O O O O Nb Nb Nb O", "substrate_atoms": 60, "positions_from_the_learned_potential_A": [[-3.93, 8.33, 7.32], [-3.92, 5.55, 7.33], [-5.89, 4.17, 8.55], [-1.96, 6.93, 8.56], [-3.93, 5.55, 10.02], [-3.92, 8.33, 9.96], [-1.96, 6.95, 11.38], [-1.96, 9.71, 11.38], [-3.93, 8.33, 12.77], [-3.93, 5.55, 12.77], [-5.89, 4.16, 14.16], [-1.96, 6.94, 14.16], [-3.93, 5.55, 15.55], [-3.92, 8.32, 15.54], [-1.95, 6.93, 16.97], [-1.95, 9.7, 16.94], [-3.94, 8.28, 18.26], [-3.97, 5.54, 18.43], [-6.02, 4.26, 19.57], [-2.0, 6.79, 19.75], [-0.0, 2.78, 7.32], [-3.92, 11.1, 7.33], [1.96, 4.17, 8.55], [-5.89, 6.93, 8.56], [3.92, 5.55, 10.02], [0.0, 2.77, 9.96], [-5.89, 6.95, 11.38], [1.96, 4.16, 11.38], [0.0, 2.78, 12.77], [0.0, 0.0, 12.77], [1.96, 4.16, 14.16], [-5.89, 6.94, 14.16], [-0.0, 0.0, 15.55], [-0.0, 2.78, 15.54], [-5.89, 6.94, 16.92], [1.97, 4.17, 16.92], [0.02, 2.83, 18.25], [-0.02, 0.02, 18.35], [2.04, 4.08, 19.76], [-5.95, 7.04, 19.76], [-0.0, 8.33, 7.32], [0.0, 5.55, 7.33], [-1.96, 4.17, 8.55], [1.96, 6.93, 8.56], [-0.0, 5.55, 10.02], [0.0, 8.33, 9.96], [-1.96, 1.39, 11.38], [-1.96, 4.16, 11.38], [-3.93, 2.78, 12.77], [0.0, 5.55, 12.77], [-1.96, 4.16, 14.16], [-1.96, 1.39, 14.16], [-0.01, 5.56, 15.55], [-3.93, 2.78, 15.59], [-1.98, 1.4, 16.94], [-1.98, 4.17, 16.96], [-0.01, 8.33, 18.38], [0.05, 5.55, 18.43], [-1.9, 4.29, 19.74], [-1.88, 1.38, 19.59], [-5.83, 8.3, 32.68], [-3.68, 4.56, 33.0], [-1.59, 7.52, 33.0], [-5.49, 6.33, 32.56], [-3.86, 8.63, 32.55], [-7.48, 5.3, 32.44], [-2.37, 8.35, 31.24], [-4.72, 5.03, 31.24], [-2.8, 6.16, 31.12], [-7.47, 5.3, 29.84], [-5.54, 6.28, 29.77], [-3.83, 8.7, 29.77], [-3.82, 4.53, 29.32], [-1.6, 7.66, 29.33], [-5.8, 8.29, 29.2], [-3.07, 8.04, 27.9], [-4.67, 5.79, 27.9], [-6.6, 4.68, 27.9], [-5.82, 8.3, 26.54], [-3.81, 4.5, 26.5], [-1.57, 7.67, 26.5], [-5.51, 6.3, 26.02], [-3.83, 8.68, 26.04], [-7.44, 5.28, 25.99], [-2.36, 8.31, 24.64], [-4.67, 5.04, 24.6], [-2.67, 6.04, 24.56], [-7.46, 5.27, 23.28], [-5.45, 6.33, 23.19], [-3.92, 8.69, 23.32], [-3.78, 4.47, 22.75], [-1.63, 7.67, 22.78], [-5.82, 8.31, 22.54], [-3.09, 8.23, 21.4], [-4.49, 5.63, 21.23], [-6.29, 4.54, 21.65], [-1.9, 5.52, 32.68], [0.25, 1.79, 33.0], [2.34, 4.74, 33.0], [-1.56, 3.56, 32.56], [0.06, 5.86, 32.55], [-3.56, 2.53, 32.44], [1.55, 5.57, 31.24], [-0.8, 2.25, 31.24], [1.13, 3.38, 31.12], [-3.55, 2.52, 29.84], [-1.62, 3.51, 29.77], [0.1, 5.93, 29.77], [0.1, 1.75, 29.32], [2.32, 4.89, 29.33], [-1.88, 5.51, 29.2], [0.86, 5.26, 27.9], [-0.74, 3.01, 27.9], [-2.67, 1.91, 27.9], [-1.89, 5.52, 26.54], [0.11, 1.72, 26.5], [2.35, 4.89, 26.5], [-1.59, 3.52, 26.02], [0.1, 5.89, 26.03], [-3.51, 2.5, 25.99], [1.58, 5.5, 24.61], [-0.72, 2.24, 24.63], [1.26, 3.28, 24.55], [0.39, 8.04, 23.31], [-1.6, 3.51, 23.23], [0.01, 5.9, 23.28], [0.19, 1.7, 22.79], [2.29, 4.89, 22.73], [-1.93, 5.52, 22.61], [0.63, 5.43, 21.27], [-0.73, 2.85, 21.38], [1.47, 7.24, 21.62]], "relaxed_positions_A": [[-3.93, 8.33, 7.32], [-3.92, 5.55, 7.33], [-5.89, 4.17, 8.55], [-1.96, 6.93, 8.56], [-3.93, 5.55, 10.02], [-3.92, 8.33, 9.96], [-1.96, 6.95, 11.38], [-1.96, 9.71, 11.38], [-3.93, 8.33, 12.77], [-3.93, 5.55, 12.77], [-5.89, 4.16, 14.16], [-1.96, 6.94, 14.16], [-3.92, 5.55, 15.55], [-3.92, 8.32, 15.54], [-1.95, 6.93, 16.97], [-1.95, 9.7, 16.94], [-3.94, 8.27, 18.24], [-3.98, 5.54, 18.42], [-6.02, 4.24, 19.57], [-2.02, 6.79, 19.72], [0.0, 2.78, 7.32], [-3.92, 11.1, 7.33], [1.96, 4.17, 8.55], [-5.89, 6.93, 8.56], [3.92, 5.55, 10.02], [0.0, 2.77, 9.96], [-5.89, 6.95, 11.38], [1.96, 4.16, 11.38], [0.0, 2.78, 12.77], [0.0, 0.0, 12.77], [1.96, 4.16, 14.16], [-5.89, 6.94, 14.16], [-0.0, 0.0, 15.56], [-0.01, 2.79, 15.54], [-5.89, 6.93, 16.92], [1.98, 4.17, 16.93], [0.03, 2.82, 18.26], [-0.01, 0.02, 18.33], [2.05, 4.07, 19.78], [-5.93, 7.04, 19.77], [0.0, 8.33, 7.32], [0.0, 5.55, 7.33], [-1.96, 4.17, 8.55], [1.96, 6.93, 8.56], [-0.0, 5.55, 10.02], [0.0, 8.33, 9.96], [-1.96, 1.39, 11.38], [-1.96, 4.16, 11.38], [-3.93, 2.78, 12.77], [0.0, 5.55, 12.77], [-1.96, 4.16, 14.16], [-1.96, 1.39, 14.16], [-0.0, 5.55, 15.55], [-3.92, 2.77, 15.58], [-1.97, 1.41, 16.95], [-1.96, 4.16, 16.97], [-0.01, 8.33, 18.38], [0.06, 5.55, 18.41], [-1.88, 4.3, 19.74], [-1.86, 1.34, 19.6], [-5.84, 8.3, 32.67], [-3.68, 4.56, 33.0], [-1.6, 7.52, 33.0], [-5.49, 6.33, 32.55], [-3.87, 8.63, 32.55], [-7.49, 5.3, 32.44], [-2.38, 8.35, 31.24], [-4.73, 5.03, 31.24], [-2.81, 6.16, 31.11], [-7.48, 5.3, 29.84], [-5.55, 6.28, 29.77], [-3.84, 8.7, 29.76], [-3.83, 4.53, 29.32], [-1.61, 7.66, 29.32], [-5.81, 8.29, 29.2], [-3.08, 8.04, 27.9], [-4.68, 5.79, 27.9], [-6.6, 4.68, 27.9], [-5.82, 8.3, 26.54], [-3.82, 4.5, 26.5], [-1.58, 7.67, 26.5], [-5.53, 6.3, 26.02], [-3.84, 8.68, 26.03], [-7.45, 5.28, 25.97], [-2.37, 8.32, 24.64], [-4.69, 5.05, 24.6], [-2.7, 6.07, 24.54], [-7.48, 5.29, 23.25], [-5.48, 6.33, 23.19], [-3.94, 8.7, 23.28], [-3.8, 4.48, 22.77], [-1.64, 7.68, 22.8], [-5.84, 8.3, 22.48], [-3.06, 8.2, 21.39], [-4.47, 5.6, 21.19], [-6.29, 4.55, 21.65], [-1.91, 5.52, 32.67], [0.24, 1.79, 33.0], [2.33, 4.74, 33.0], [-1.57, 3.56, 32.55], [0.06, 5.86, 32.55], [-3.56, 2.53, 32.44], [1.55, 5.57, 31.24], [-0.81, 2.25, 31.24], [1.12, 3.38, 31.11], [-3.55, 2.52, 29.84], [-1.62, 3.51, 29.77], [0.09, 5.93, 29.76], [0.1, 1.75, 29.32], [2.32, 4.89, 29.32], [-1.89, 5.51, 29.2], [0.85, 5.26, 27.9], [-0.75, 3.01, 27.9], [-2.68, 1.91, 27.9], [-1.9, 5.52, 26.54], [0.1, 1.72, 26.5], [2.35, 4.89, 26.5], [-1.6, 3.52, 26.01], [0.09, 5.9, 26.02], [-3.52, 2.5, 25.98], [1.56, 5.49, 24.6], [-0.73, 2.25, 24.62], [1.21, 3.31, 24.52], [0.37, 8.05, 23.31], [-1.62, 3.51, 23.22], [0.01, 5.89, 23.28], [0.15, 1.71, 22.77], [2.26, 4.9, 22.72], [-1.94, 5.53, 22.62], [0.64, 5.42, 21.27], [-0.77, 2.85, 21.36], [1.39, 7.27, 21.58]], "largest_force_eV_per_A": 0.029}, "run_times": ["structure search with the learned potential PET-MAD and D3 (132 atoms): 391 s on 16 vCPUs (AMD EPYC).", "r²SCAN+rVV10 relaxation of a slab in our DFT code, 7 runs (60 to 132 atoms): 140 to 1,315 s each on 16 vCPUs (Intel Xeon).", "r²SCAN+rVV10 single point of a slab in our DFT code, 3 runs (132 atoms): 177 to 425 s each on 60 vCPUs (AMD EPYC, Intel Xeon).", "r²SCAN+rVV10 single point of a slab in our DFT code, 4 runs (60 to 72 atoms): 129 to 222 s each on 16 vCPUs (Intel Xeon)."]}